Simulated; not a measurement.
{"formula": "Sc6P2S3", "space_group": "C2/m", "property": "plasma frequency and Fermi velocity", "method": {"name": "r²SCAN", "program": "The DFT code and BoltzTraP2 26.3.1", "known_error": "In our tests on 28 metals, its plasma frequencies missed the measured ones by 13% in the median and were mostly too high, most of all in the magnets Fe and FeSn, at 1.7 and 2.6 times the measured."}, "notes": ["BoltzTraP2 interpolated the bands from 706 irreducible k-points. The sums over the Fermi surface are at 300 K, without spin–orbit coupling. The plasma frequency is Drude's, unscreened. All electrons are taken to have one mean free path λ, which isn't calculated. Correlations that make electrons heavier are left out."], "structure": {"cell": {"a": 6.362, "b": 11.001, "c": 6.406, "beta": 109.33}, "sites": [["Sc", "4i", 0.2406, 0, 0.2502], ["Sc", "8j", 0.2453, 0.1717, 0.7523], ["P", "4g", 0, 0.1665, 0], ["S", "2c", 0, 0, 0.5], ["S", "4h", 0, 0.3346, 0.5]], "relaxed_in": "r²SCAN", "starting_structure": "a calculated one from the Alexandria database"}, "values": {"plasma_frequency_eV": 3.1, "rms_fermi_velocity_1e5_m_per_s": 3.94, "resistivity_times_mean_free_path_1e-16_ohm_m2": 21.2, "lowest_plasma_frequency_eV": 2.8, "highest_plasma_frequency_eV": 3.37, "resistivity_times_mean_free_path_along_best_axis_1e-16_ohm_m2": 18.1, "resistivity_times_mean_free_path_along_worst_axis_1e-16_ohm_m2": 25.4}, "ground_state": {"method": "r²SCAN", "program": "dft", "energy_above_hull_meV_per_atom": 13, "magnetic_order": "none"}, "notes_on_the_results": {"notes": ["The plasma frequency is 3.37 eV at 5° from [101], 3.10 at 5° from [10−1] and 2.80 along b, with a root mean square of 3.10. On their own k-mesh, these sums have 0.46 states per eV and atom at the Fermi level.", "The resistivity times λ is 18.1 × 10⁻¹⁶ Ω m² at 5° from [101], 21.2 at 5° from [10−1] and 25.4 along b, with a harmonic mean of 21.2."]}, "run_times": {"this_property": ["r²SCAN single point with band energies, 5 runs (11 atoms, 6×6×6 k-mesh): from 11 s (bands at 109 k-points) to 22 s (bands at 706 k-points) on 16 vCPUs (AMD EPYC), summing to 76 s.", "BoltzTraP2, band interpolation and Boltzmann transport, 3 runs (11 atoms, 4 bands): from 3 s (286 irreducible k-points) to 4 s (706 irreducible k-points) on 4 vCPUs (AMD EPYC), summing to 11 s.", "Together these used 21 vCPU-minutes."]}}